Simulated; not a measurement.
{"formula": "AgBi3Te5", "space_group": "C2/m", "property": "point defect", "of": {"defect": "Bi vacancy", "site": ["Bi", "4i", 0.0295, 0, 0.2862]}, "method": {"name": "HSE06 supercell at one k-point, with the atoms held where r²SCAN+rVV10 left them after a search in PBEsol, and corrected for its size", "program": "VASP 6.6.1, with our DFT code for the band gap and the permittivities, our DFT code for the step to the valence-band top, and pydefect 0.10.1 for the correction", "known_error": "This sort of defect wasn't checked systematically, but donors' levels deeper than 0.1 eV were 0.3 eV from measured ones on average, and anion vacancies' 0.5 eV. Any check of this hybrid's levels against measurement, here or in the notes, used r²SCAN's step from the supercell's highest filled level to the valence-band top. None was repeated with the hybrid's own step, which is used here. That step is calculated in our DFT code, and is taken to be the same in VASP."}, "notes": ["The remaining notes are on the crystal's structure and ground state.", "The ground state's band edges weren't searched for again with spin–orbit coupling, so its gap with that may be too wide. The ground state's two gaps alone don't show whether spin–orbit coupling has inverted the bands.", "r²SCAN+rVV10 puts Cu's and Ag's filled d levels too high, so such a compound's gap is typically 0.6 to 1.1 eV too narrow, and can close.", "With spin–orbit coupling a gap in r²SCAN+rVV10 is usually too narrow, unless the bands are inverted, so it needn't be nearer the real one than the gap without."], "caution": "Some of these results are doubtful; see the notes after them.", "values": {"host_band_gap_eV": 0.6, "stable_charges": [1, -3], "further_charges_may_be_stable": true, "transition_levels": [{"charges": "+1/-3", "above_valence_band_eV": 0.1, "below_conduction_band_eV": 0.5}]}, "structure": {"cell": {"a": 14.661, "b": 4.412, "c": 18.42, "beta": 94.15}, "sites": [["Ag", "2a", 0, 0, 0], ["Ag", "2d", 0, 0.5, 0.5], ["Bi", "4i", 0.0295, 0, 0.2862], ["Bi", "4i", 0.2424, 0, 0.6069], ["Bi", "4i", 0.2809, 0, 0.1058], ["Te", "4i", 0.0707, 0, 0.8623], ["Te", "4i", 0.1328, 0, 0.4476], ["Te", "4i", 0.3369, 0, 0.7592], ["Te", "4i", 0.357, 0, 0.9627], ["Te", "4i", 0.4084, 0, 0.3596]], "relaxed_in": "r²SCAN+rVV10", "starting_structure": "a guess, made by putting other elements into another crystal's structure, and relaxing or resizing it with learned potentials"}, "ground_state": {"method": "r²SCAN+rVV10", "program": "our DFT code", "energy_above_hull_meV_per_atom": 25, "magnetic_order": "none"}, "notes_on_the_results": {"notes": ["Charges from +1 to −3 were calculated, in a supercell of 54 atoms whose images lie 9.9 Å apart. There, at one mean-value k-point, away from Γ, VASP relaxed 33 defect structures with PBEsol, and then, with r²SCAN+rVV10, the best at each charge that the defect held. A relaxation stops, often at its first step in the second functional, once it is predicted to gain under 4 meV more in the first or 8 meV in the second, and that gain is counted. One that runs out of steps may have up to 50 meV left. The size correction (after Kumagai and Oba) uses a static permittivity taken as 40 to 172 by axis. In our DFT code's perturbation theory with r²SCAN a polar vibration is too near zero in frequency to fix the permittivity, and that vibration is taken as real and very soft. That functional gives this crystal a direct gap of only 0.48 eV, so the permittivity is a rough one, from a coarse k-mesh that avoids the points of high symmetry. Of three sites it is on the one that is lowest at a charge of −3, by 0.34 and 0.51 eV in PBEsol. Its other charges were started only there, and on another site its levels may differ.", "VASP then ran HSE06 on four of the defect's structures and on the perfect cell, with the atoms held. Those are the states that were stable in r²SCAN or might become so, and the hybrid hasn't tested any other charge. The valence-band top is the perfect cell's highest level, moved by HSE06's own step from its k-point to the true top, and the gap of 0.6 eV is HSE06's by our DFT code. These values leave out spin–orbit coupling, which narrows the ground state's gap by 0.34 eV. The step from the perfect cell's highest filled level to the valence-band top is 0.45 eV, by two HSE06 runs in our DFT code on r²SCAN+rVV10's structures: the perfect supercell at its one k-point, and the crystal's own cell on a k-mesh. Having only one k-point shifts that level, usually downwards through the exact exchange, and counting the step from it cancels that error.", "A hybrid can put a charge's structures and spins in another order than r²SCAN+rVV10 does, and tends to favour bonds between anions. So any other one that r²SCAN+rVV10 had relaxed was to be repeated too, if by r²SCAN+rVV10's differences of energy it would come within 0.2 eV of being stable in HSE06, or within 0.8 eV where it has more such bonds than r²SCAN+rVV10's choice. That added one run, at a charge of −1, but that changes none of the stable states.", "As the Fermi level rises through the gap, the defect's charge goes from +1 to −3. (+1/−3) lies 0.10 eV above the valence-band top and 0.50 eV below the conduction-band bottom. It takes more than one electron at once (negative U), and there the charge 0 lies 0.27 eV higher by a hydrogen-like estimate, −1 lies 0.18 eV higher by a hydrogen-like estimate and −2 lies 0.09 eV higher by a hydrogen-like estimate.", "Counting from the valence-band top, the study from r²SCAN+rVV10's energies, in the same gap, has (+1/−3) at 0.02 eV.", "At a charge of −3, its 6 nearest Te (at first 3.01 to 3.24 Å away) move by up to 0.1 Å outwards and 0.2 Å inwards. At a charge of +1, one Te atom nearby moves 2.7 Å, into the empty site, and then has 5 Te at 2.98 to 3.56 Å.", "At a charge of −1 at least one starting structure didn't settle, or rearranged the whole cell, and is left out. At a charge of −1 or above, the vacancy's holes can bond the anions around it in many ways. So further starting structures brought those anions together, or moved one towards the empty site. The most promising new structures, if any, were also relaxed in r²SCAN+rVV10, and count where it finds them clearly lower. A still lower one isn't ruled out.", "At a charge of +1 it has in effect become Te on Bi's site beside a vacancy of Te. No barrier to that change was calculated, so a plain vacancy may persist, with other levels. Only the nearest neighbours are listed, so longer bonds may be left out.", "The level (+1/−3) lies so near the valence-band top that the charge +1 may not be stable."]}, "run_times": {"this_property": ["Our DFT code, r²SCAN single point (18 atoms, 15 k-points): 10 s on 4 vCPUs (AMD EPYC).", "Our DFT code, r²SCAN single point (18 atoms, 80 k-points): 12 s on 16 vCPUs (AMD EPYC).", "Our DFT code, r²SCAN single point with band energies, 5 runs (18 atoms, 48 k-points): from 12 s (bands at 11 k-points) to 21 s (bands at 60 k-points) on 16 vCPUs (AMD EPYC), summing to 73 s.", "Our DFT code, r²SCAN single point with band energies (18 atoms, 40 k-points, bands at 4 k-points): 24 s on 4 vCPUs (AMD EPYC).", "Our DFT code, HSE06 single point with band energies (18 atoms, 24 k-points, bands at 4 k-points): 4.2 min on 32 vCPUs (AMD EPYC).", "Our DFT code, HSE06 single point (18 atoms, 24 k-points): 3.0 min on 32 vCPUs (AMD EPYC).", "Our DFT code, r²SCAN DFPT permittivity and Born charges with their ground state (18 atoms, 15 k-points): 5.8 min on 16 vCPUs (AMD EPYC).", "Our DFT code, r²SCAN DFPT Γ-point phonons with their ground state (18 atoms, 15 k-points): 33 min on 16 vCPUs (AMD EPYC).", "pydefect, finite-size charge corrections, 46 runs: 2 to 4 s each on 4 vCPUs, summing to 2.2 min.", "Our DFT code, HSE06 single point of the perfect supercell for the step to the valence-band top (54 atoms, 1 k-point): 68 s on 16 vCPUs (Intel Xeon).", "Our DFT code, HSE06 single point with band edges for the step to the valence-band top (18 atoms, 48 k-points): 3.0 min on 16 vCPUs (Intel Xeon).", "Its runs, timed or not, include those on the perfect crystal, and the semilocal search for the defect's structures."]}}